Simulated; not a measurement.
{"formula": "NbRuPdPt", "space_group": "Pmmm", "property": "Bader charges", "method": {"name": "r²SCAN, with Bader's analysis of the density", "program": "our DFT code", "known_error": "In our tests on over 100 crystals, our DFT code's and VASP's mean charges of an element differed by 0.01 e in the median, and by about 0.3 e at most, in perchlorates, where our DFT code's match a calculation with all the electrons."}, "notes": ["A Bader charge is not an oxidation state: in a salt it's usually smaller, and in an alloy it also counts how the atoms share the space.", "Our own script averages the atoms' charges, and gives any maximum of the density on a bond between two like atoms of a non-metal or metalloid to those atoms.", "Electrons between the atoms, as in an electride, count as an atom's unless the density has a maximum there.", "The values leave out spin–orbit coupling."], "values": {"mean_charges_e": {"Nb": 1.52, "Ru": -0.25, "Pd": -0.4, "Pt": -0.87}, "mean_basin_volumes_Å3": {"Nb": 12.1, "Ru": 15.4, "Pd": 15.0, "Pt": 17.7}}, "structure": {"cell": {"a": 3.832, "b": 3.878, "c": 4.049}, "sites": [["Nb", "1a", 0, 0, 0], ["Ru", "1f", 0.5, 0.5, 0], ["Pd", "1g", 0, 0.5, 0.5], ["Pt", "1d", 0.5, 0, 0.5]], "relaxed_in": "r²SCAN", "starting_structure": "a calculated one from the Alexandria database"}, "ground_state": {"method": "r²SCAN", "program": "our DFT code", "energy_above_hull_meV_per_atom": 59, "magnetic_order": "none"}, "run_times": {"this_property": ["Our DFT code, r²SCAN single point with Bader charges (4 atoms, 3,456 k-points): 33 s on 4 vCPUs (AMD EPYC)."]}}